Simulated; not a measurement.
{"formula": "BaHfS3", "space_group": "R-3", "property": "refractive index and optical absorption", "method": {"name": "r²SCAN+rVV10 by independent particles, moved to HSE06's gap, without excitons, local fields, phonons or spin–orbit coupling", "program": "dft", "known_error": "In our tests on 54 crystals with direct gaps over 1.2 eV, it missed the refractive index measured below the gap by 3% on average, while Abbe numbers were about a quarter too high, and absorption near the edge was often only half the measured."}, "notes": ["The onsets share the error of HSE06's gap. In our tests on 150 semiconductors to which it gave 1 to 4 eV, HSE06 missed the measured gap by 0.3 eV on average, and was up to about 1 eV too narrow in ionic ones.", "Coordinates of k are in the reciprocal axes of the conventional cell.", "The remaining notes are on the crystal's structure and ground state.", "The gap in r²SCAN+rVV10 is typically 20 to 30% too narrow, by our tests."], "caution": "The crystal's structure or ground state is in some doubt; see the notes after the results.", "values": {"refractive_index_at_long_wavelengths": 2.4, "electronic_permittivity": 5.76, "refractive_index_at_589_nm": 2.54, "refractive_index_at_589_nm_by_polarisation": {"across c": 2.54, "along c": 2.56}, "birefringence_at_long_wavelengths": 0.02, "birefringence_at_589_nm": 0.028, "abbe_number": 12, "onset_of_direct_absorption_at_1_per_μm_eV": 3.53, "onset_above_band_gap_eV": 0.06, "onset_of_direct_absorption_at_10_per_μm_eV": 3.7, "direct_absorption_at_589_nm_per_μm": 0, "efficiency_of_an_ideal_solar_cell_0.5_μm_thick_by_direct_absorption_percent": 1.1}, "structure": {"cell": {"a": 6.825, "c": 19.613}, "sites": [["Ba", "6c", 0, 0, 0.1261], ["Hf", "6c", 0, 0, 0.3369], ["S", "18f", 0.0057, 0.4322, 0.9215]], "relaxed_in": "r²SCAN+rVV10", "starting_structure": "a calculated one from the Alexandria database"}, "ground_state": {"method": "r²SCAN+rVV10", "program": "dft", "energy_above_hull_meV_per_atom": 88, "magnetic_order": "none"}, "notes_on_the_results": {"notes": ["Every transition is moved up by 0.61 eV, which makes the least direct gap 3.53 eV, as in HSE06. The band gap in HSE06 is 3.48 eV, and without phonons nothing is absorbed between the two.", "The transition across r²SCAN+rVV10's least direct gap, at a point near k = (0.16, 0.06, 0), is allowed: its Kane energy 2|p|²/m is 1.37 eV, as a mean over polarisations (0.07 across c and 4.0 along c).", "The polarisations' onsets lie close together: their spread, from where one reaches 1 per μm to where all do, is 0.08 eV.", "Up to 11 eV, the mean ε₂, smoothed by 0.1 eV, has peaks of 9.9 at 4.6 eV and 8.0 at 7.1 eV.", "The remaining notes are on the crystal's structure and ground state.", "The crystal lies 88 meV per atom above another structure of this formula, one from the Materials Project in space group Pnma."]}, "run_times": {"this_property": ["HSE06 single point with band energies (10 atoms, 50 k-points, bands at 6 k-points): 36 s on 16 vCPUs (Intel Xeon).", "r²SCAN+rVV10 single point with independent-particle optics (10 atoms, 4×4×4 k-mesh, 122 bands, k·p interpolation between the k-points): 69 s on 4 vCPUs (Intel Xeon).", "r²SCAN+rVV10 single point with independent-particle optics (10 atoms, 4×4×4 k-mesh, 1 k-point for the optics, 42 empty bands): 47 s on 4 vCPUs (Intel Xeon).", "Together these used 17 vCPU-minutes."]}}